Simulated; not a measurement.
{"formula": "La4FeSb2S10", "space_group": "Pbcm", "property": "a calculation that gave no result", "of": "relaxed structure and ground state", "method": {"name": "PBE", "program": "VASP 6.6.1", "in_general": "The crystal is relaxed with density functional theory in VASP, a plane-wave PAW code, using PBE, a GGA functional, with spin. DFT starts from a learned potential's guess (PET-MAD or PET-OMat) where that lies near the starting structure, and from the starting structure too where the guess goes far. A few collinear magnetic orders are tried wherever a moment survives, and the relaxation keeps the starting symmetry unless such an order lowers it. All this is at 0 K, for perfectly ordered crystals, without zero-point energy, spin–orbit coupling, a Hubbard U or long-range dispersion forces. VASP gives the energies, forces and stresses, and our own optimiser moves the atoms and the cell, with the stress corrected for the finite cutoff."}, "notes": ["Its times may leave out other runs that it had begun."], "structure": {"relaxed_in": null, "starting_structure": "a measured one from the Crystallography Open Database", "before_relaxation": {"space_group": "Pbcm", "cell": {"a": 15.066, "b": 7.59, "c": 13.341}, "sites": [["La", "4c", 0.1226, 0.25, 0], ["La", "4c", 0.627, 0.25, 0], ["La", "4d", 0.1897, 0.6206, 0.25], ["La", "4d", 0.4372, 0.377, 0.25], ["Fe", "4c", 0.3756, 0.25, 0], ["Sb", "4d", 0.0354, 0.9549, 0.25], ["Sb", "4d", 0.2842, 0.0488, 0.25], ["S", "4d", 0.125, 0.2397, 0.25], ["S", "4d", 0.3734, 0.7597, 0.25], ["S", "8e", 0.0436, 0.5775, 0.1047], ["S", "8e", 0.2082, 0.5843, 0.6052], ["S", "8e", 0.2897, 0.0763, 0.6024], ["S", "8e", 0.4647, 0.0863, 0.1049]]}}, "notes_on_the_results": {"notes": ["It was stopped before it finished."]}, "run_times": {"this_calculation": ["The learned potential PET-OMat, first guess at the structure, which DFT may not use (68 atoms): 11 s on 4 vCPUs (AMD EPYC).", "VASP, PBE single point (68 atoms, 4 k-points, spin-polarised, light settings): 3.6 h on 32 vCPUs (AMD EPYC).", "The learned potential PET-OMat, finite-difference Hessian to precondition DFT's relaxation (68 atoms): 18 s on 4 vCPUs (AMD EPYC).", "VASP, PBE relaxation, unfinished (68 atoms, 12 k-points, spin-polarised): 5.0 h on 32 vCPUs (AMD EPYC).", "Together these used 275 vCPU-hours."]}}